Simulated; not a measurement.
{"property": "adsorption energy", "adsorbate": "SiCl4", "adsorbate_name": "silicon tetrachloride", "adsorbate_formula": "Cl4Si", "surface": "bare TiN(100)", "series": ["Adsorption of the chlorosilanes on bare TiN(100), changing the number of Cl", "Adsorption of the methylchlorosilanes on bare TiN(100), changing the number of Cl", "Adsorption of the compounds SiX4 on bare TiN(100), changing the ligands", "Adsorption of the compounds MCl4 on bare TiN(100), changing the central atom M", "Adsorption of SiCl4 on the bare (100) faces of cubic nitrides and carbides, changing the compound", "Adsorption of SiCl4 on the metals, nitrides and oxides that meet in selective deposition, changing the surface"], "definition": "The energy of the slab with one adsorbate, less those of the relaxed clean slab and the free adsorbate, so that a negative one means binding. It has no zero-point, thermal or spin–orbit term.", "method": "Plane-wave PAW DFT, with a dipole correction and Gaussian smearing of 0.2 eV, extrapolated to none. r²SCAN+rVV10 relaxed the slabs at a cutoff of 570 eV with a shifted 2×2 mesh, and their energies are single points with a Γ-centred 3×3 mesh. rev-vdW-DF2 and vdW-DF2 each relaxed the lowest structure and its references again, with no search of its own (so a looser form may be lower in it) and with the slab scaled to its own lattice, at 510 eV (570 for vdW-DF2). The free adsorbate is in a box, at Γ with 0.01 eV of smearing. The DFT code's cutoffs are the middle of a smooth edge, and its single points have its search for lower electronic states. The slab's runs have no spin.", "slab": "The slab was cut from the bulk crystal, with 4 atomic layers. The lowest 2 are held at the bulk's places. Its cell has 52 Ti and 52 N, and one adsorbate on one side, which is 0.86 per nm².", "search": "The learned potential PET-MAD with D3 and another learned potential proposed poses from 208 starts and 60 further moves. DFT took a few steps in 10 trials, and went on to relax 3. The search was for the whole molecule, and didn't look for its reactions, whose products may lie much lower. Starts were put in contact, so a barrier may lie between the gas and a structure here.", "known_errors": "Against 5 measured energies of small molecules on RuO₂, IrO₂ and TiN, r²SCAN+rVV10 failed our check. It missed them by 0.47 eV on average (41% of their mean), mostly binding too strongly. The other methods' errors in the energies were 31% in rev-vdW-DF2, 17% in vdW-DF2 and 36% in RPBE. None of those adsorbates had Cl or Si. Against the RPA on its own structures, on Cu, Ru, Mo and TiN, r²SCAN+rVV10 bound molecules more strongly by 0.42 eV on average (44%, in 38 cases), and atoms and radicals by 0.45 eV (12%, in 17). rev-vdW-DF2 did so by 21% and 13%. In 70 random cases, two searches that were at least as thorough as this one differed by over 0.05 eV in five (by up to 1.2 eV, or about 50%), and in a sixth only one of them found a minimum with the molecule whole. So a lower structure is missed in a few per cent or more. In 25 cases, 1.3 to 2 times the area moved the energy by 0.02 eV on average (1%), and 0.19 at most. On ten metallic faces two more held layers moved CO's and O's energies by 0.06 eV on average (2%), and by 0.13 at most. ", "adsorption_energy_eV": {"r²SCAN+rVV10": -2.17, "rev-vdW-DF2": -1.94, "vdW-DF2": null}, "why_null": {"vdW-DF2": "It didn't keep this form in that functional. It is split into Si (bonded to the surface's N) and 4 × Cl (bonded to the surface's Ti). Within the adsorbate 4 Si–Cl bonds opened."}, "agreement": "The 2 functionals agree on the sign. They span 0.23 eV, or 11% of r²SCAN+rVV10's value.", "lower_product_from_another_start": {"about": "So in r²SCAN+rVV10 the whole adsorbate is at best metastable. The barrier to this wasn't calculated and may be high, and other products may lie lower.", "binding": "It is split into Cl3Si (bonded to the surface's Ti) and Cl (bonded to the surface's Ti). Within the adsorbate 1 Si–Cl bond opened.", "energy_from_the_same_zero_eV": {"r²SCAN+rVV10": -2.68, "rev-vdW-DF2": -2.37, "vdW-DF2": -2.52}}, "log10_of_the_desorption_rate_per_s": {"about": "Only an estimate, which takes the binding energy for the barrier. Its prefactor of 1e16 per second is assumed, and could be off by two or three powers of ten. Each 0.1 eV of error in the energy is about another, and r²SCAN+rVV10 mostly binds too strongly, so the true rate is probably higher, and may lie outside the range. A reaction may come first.", "150 °C": {"r²SCAN+rVV10": -10, "range_over_the_functionals": [-10, -7]}, "300 °C": {"r²SCAN+rVV10": -3, "range_over_the_functionals": [-3, -1]}}, "in_r²SCAN+rVV10": {"geometry": {"about": "A bond here is a distance within 0.4 Å of the sum of two covalent radii, or 0.3 Å with H.", "binding": "Its Si is bonded to 1 N of the surface; 4 of its Cl are each bonded to 1 Ti of the surface.", "bonds_to_the_surface": {"adsorbate Si (which had bonds to 4 Cl) to surface N (which had bonds to 5 Ti)": {"ang": [1.71], "bond_index_ICOBI": [0.9]}, "adsorbate Cl (which had bonds to 1 Si) to surface Ti (which had 5 N among its neighbours)": {"ang": [2.6, 2.6, 2.6, 2.6], "bond_index_ICOBI": [0.27, 0.27, 0.27, 0.27]}}, "height_of_its_lowest_Si_over_the_outermost_N_and_Ti_ang": 2.08, "its_most_changed_bonds_free_and_adsorbed_ang": {"Si–Cl": [[2.022, 2.223], [2.022, 2.222], [2.022, 2.222], [2.022, 2.222]]}, "largest_move_in_the_slab_but_for_H_ang": {"N": 0.3}, "shortest_distance_to_its_periodic_images_ang": 6.58}, "parts_of_the_energy_eV": {"straining_the_slab": 0.89, "straining_the_adsorbate": 4.0, "joining_the_two_in_those_shapes": -7.06}, "rVV10's_term_within_the_whole_eV": -0.63, "bader_charges_e": {"net_on_the_adsorbate's_atoms": -0.15, "at_its_closest_bonds_before_and_after": {"adsorbate Si (which had bonds to 4 Cl)": [3.03, 2.85], "surface N (which had bonds to 5 Ti)": [-1.78, -2.12], "adsorbate Cl (which had bonds to 1 Si)": [-0.76, -0.75], "surface Ti (which had 5 N among its neighbours)": [1.84, 1.85]}}, "dipole_of_the_free_adsorbate_debye": 0.0, "work_function_clean_and_covered_eV": [2.78, 3.64], "d_band_centre_of_the_clean_site_from_the_fermi_level_eV": {"Ti": 0.83}, "vibrations": {"about": "Harmonic and unscaled. The slab is fixed but for atoms bonded to the adsorbate (unless 6.5 or more times as heavy as their partner), so some modes are partly the slab's. The zero-point change is with all of it fixed. The adsorbed list has only modes with over 12% of their kinetic energy on the adsorbate, so it may lack the Si–N stretching against the surface, in which mostly the slab's lighter atom moves. Modes against the surface are rough, and those under 100 cm⁻¹ aren't listed.", "free_per_cm": [614, 611, 611, 416, 218, 218, 218, 145, 145], "adsorbed_per_cm": [806, 406, 406, 394, 325, 298, 298, 235, 233, 233, 229, 229, 223, 190, 169, 169, 145, 119], "change_of_zero_point_energy_on_adsorption_eV": 0.02}, "other_relaxed_structures": [{"binding": "3 of its Cl are each bonded to 1 Ti of the surface; its Si is bonded to 1 Ti of the surface.", "closest_bonds": ["adsorbate Cl (which had bonds to 1 Si) to surface Ti (which had 5 N among its neighbours), 2.50 Å", "adsorbate Cl (which had bonds to 1 Si) to surface Ti (which had 5 N among its neighbours), 2.50 Å"], "energy_from_the_same_zero_eV": -1.96}], "structure": {"about": "In Å, from the slab's nearest atom, with z along the outward normal.", "cell_ang": [[10.77, 0.0, 0.0], [0.0, 10.77, 0.0], [0.0, 0.0, 27.0]], "adsorbate": ["Si 0.00 0.00 1.71", "Cl 0.42 -2.12 2.23", "Cl 2.12 0.43 2.22", "Cl -2.12 -0.42 2.22", "Cl -0.42 2.12 2.23"], "nearest_atoms_of_the_slab": ["N 0.00 0.00 0.00", "Ti 2.20 0.43 -0.38", "Ti -2.19 -0.43 -0.38", "Ti 0.43 -2.19 -0.38", "Ti -0.43 2.19 -0.38", "N -4.17 -0.84 -0.31", "N 4.17 0.84 -0.31", "N 0.84 -4.17 -0.31", "N -0.84 4.17 -0.31", "N 1.67 2.50 -0.34", "N -1.67 -2.50 -0.34", "N -2.50 1.67 -0.34", "N 2.50 -1.67 -0.35"]}}, "as_the_other_functionals_relaxed_it": {"rev-vdW-DF2": {"lattice_longer_by_percent": 0.1, "bond_from_its_Si_to_N_ang": 1.74}}, "orbital_levels_from_the_vacuum_eV": {"about": "An empty level within 1.2 eV of the vacuum is left out.", "r²SCAN+rVV10": {"free_adsorbate": {"highest_filled": -8.47, "lowest_empty": -1.39}}}, "runs_below": "They are those on the slab with its adsorbate, and any that ran out of memory. The references' had like inputs, and are left out with their warnings. The first steps were stopped after six on purpose, which the DFT code can call a failure.", "run_times": ["relaxations with a learned potential, and not DFT, 2 runs (109 atoms): 1 to 19 s each on one shared H100.", "anneals by molecular dynamics, and relaxations with a learned potential, and not DFT (109 atoms): 12 s on one shared H100.", "search for poses with the learned potential PET-MAD-S 1.6.0 and D3 (109 atoms): 753 s on 16 vCPUs (AMD EPYC).", "r²SCAN+rVV10 first steps from several poses in the DFT code, 3 runs (109 atoms): 294 to 654 s each on 8 vCPUs (AMD EPYC).", "r²SCAN+rVV10 relaxation, 2 runs (109 atoms): 148 to 171 s each on 8 vCPUs (AMD EPYC).", "r²SCAN+rVV10 forces at displaced structures, for vibrations, in the DFT code (109 atoms): 3,435 s on 8 vCPUs (AMD EPYC).", "r²SCAN+rVV10 single point, 3 runs (109 atoms): 164 to 331 s each on 16 vCPUs (AMD EPYC).", "run in the DFT code that needed more memory: 362 s on 8 vCPUs (AMD EPYC).", "rev-vdW-DF2 relaxation, 2 runs (109 atoms): 99 to 107 s each on 8 vCPUs (AMD EPYC).", "rev-vdW-DF2 single point, 2 runs (109 atoms): 50 to 54 s each on 16 vCPUs (AMD EPYC).", "vdW-DF2 relaxation, 2 runs (109 atoms): 191 to 286 s each on 8 vCPUs (AMD EPYC).", "vdW-DF2 single point, 2 runs (109 atoms): 61 to 64 s each on 16 vCPUs (AMD EPYC)."]}